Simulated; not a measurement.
{"formula": "Mg4MnSe5", "space_group": "I-4", "property": "orbital make-up of the electronic states", "method": {"name": "r²SCAN+rVV10, with Löwdin's projections of the states", "program": "our DFT code", "known_error": "In our tests on 61 crystals, our DFT code and VASP agreed within 0.05 eV on a centre and 1 point on a share nine times in ten, but another choice of orbitals often changes a share by 10 to 60% of itself, and typically moves a centre by 0.1 eV, or by 0.3 for an early metal's d and 0.7 for a metal's p."}, "notes": ["Our DFT code projects the states on free atoms' orbitals, made orthogonal by Löwdin's method, and our own script averages over energy, so counts and shares are approximate.", "A shell's centre is the mean energy of the middle 80% of its filled states, over all its element's atoms, and its marks are the means around their 10% and 90% points. Its count includes its share of the bonds, so a formally empty shell has one too.", "Energies are from the valence-band top, and states are counted down to −12 eV, or −17 for Se 4p. A shell may have gaps between its marks, so its centre is a mean and needn't be a level. Weight in a distant band can pull a mark far out, and the centre too.", "The shares of the highest filled and the lowest empty state are means over any states that are degenerate with them. Those within 0.3 eV can differ, since a flatter band nearby can outweigh that state.", "These states are calculated without spin–orbit coupling, which would split Se 4p.", "The remaining notes are on the crystal's structure and ground state.", "Without a U, the gap in r²SCAN+rVV10 of a compound with moments on an open d shell can be several times too narrow.", "r²SCAN+rVV10 can choose the wrong magnetic order, or give one to a crystal that really has none."], "caution": "Some of these results are doubtful; see the notes after them.", "structure": {"cell": {"a": 9.348, "c": 5.913}, "sites": [["Mg", "8g", 0.1002, 0.2994, 0.4993], ["Mn", "2a", 0, 0, 0], ["Se", "2c", 0, 0.5, 0.25], ["Se", "8g", 0.0988, 0.8013, 0.7525]], "relaxed_in": "r²SCAN+rVV10", "starting_structure": "a calculated one, made by putting other elements into a structure from the Materials Project or the Crystallography Open Database and relaxing it with the learned potential PET-OMat"}, "values": {"filled_shells": {"Mn 3d": {"electrons_per_atom": 5.3, "centre_eV": -2.22, "lower_mark_eV": -3.4, "upper_mark_eV": -0.4}, "Se 4p": {"electrons_per_atom": 5.4, "centre_eV": -1.94, "lower_mark_eV": -3.4, "upper_mark_eV": -0.7}}, "shares_within_0.3_eV_of_the_valence_band_top_percent": {"Se 4p": 71, "Mn 3d": 24, "the rest": 4}, "shares_within_0.3_eV_of_the_conduction_band_bottom_percent": {"Mn 3d": 36, "Se 4p": 4, "the rest": 60}, "shares_of_the_highest_filled_state_percent": {"Se 4p": 75, "Mn 3d": 21, "the rest": 3}, "shares_of_the_lowest_empty_state_percent": {"the rest": 100}}, "ground_state": {"method": "r²SCAN+rVV10", "program": "our DFT code", "energy_above_hull_meV_per_atom": 31, "magnetic_order": "antiferromagnetic", "kind_of_order_is_decided_in_this_method": false}, "notes_on_the_results": {"notes": ["The rest of the states lies in shells that aren't named, such as most elements' outer s, or in no orbital, as between the atoms. At the conduction-band bottom it is so large that the named shells are a poor description. Most metals' empty p shells aren't projected on, so their neighbours' counts and shares take in part of that weight.", "The remaining notes are on the crystal's structure and ground state.", "The magnetic order is undecided, since the lowest states are too close to rank with confidence.", "The gap depends on the order: in r²SCAN+rVV10 and on the same k-points, another state, with a net moment of 5.0 μB per formula unit, has a gap that is 0.21 eV narrower."]}, "run_times": {"this_property": ["Our DFT code, r²SCAN+rVV10 single point with density of states (20 atoms, 48 k-points, 384-point k-mesh for the density of states, spin-polarised): 5.3 min on 16 vCPUs (AMD EPYC)."]}}